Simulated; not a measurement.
{"formula": "Ca8N4Se", "space_group": "F-43m", "property": "dielectric response", "method": {"name": "r²SCAN perturbation theory, at 0 K", "program": "dft", "known_error": "In our tests against measurements, in r²SCAN, electronic permittivities of main-group and closed-shell compounds were typically 4% too high (65 crystals), and static ones under 20 were 4% off (85, mostly measured at room temperature)."}, "notes": ["In our tests on crystals that have gaps under 1.5 eV and no Pb or Bi, the electronic permittivity was up to 40% off.", "The indices and the reflectance, at normal incidence, hold well below the gap and above the vibrations, and the polarisability is by Clausius and Mossotti's relation.", "Tensors have x along a and y in the plane of a and b, and a Born tensor is that of the atom at its site's listed position, with a row for each direction of the field. An element's sites are numbered in the structure's order.", "The listed frequencies are harmonic, at Γ and transverse, with each degenerate set given once. Stability away from Γ wasn't calculated.", "The static permittivity is for a cell that keeps its shape, so it leaves out any part from a piezoelectric strain."], "caution": "Some of these results are doubtful; see the notes after them.", "values": {"static_permittivity": 15.5, "electronic_permittivity": 7.85, "ionic_permittivity": 7.65, "refractive_index": 2.8, "principal_refractive_indices": [2.802, 2.802, 2.802], "birefringence": 0.0, "reflectance_below_the_gap": 0.225, "electronic_polarisability_Å3_per_formula_unit": 49.7, "static_permittivity_tensor": [[15.5, 0, 0], [0, 15.5, 0], [0, 0, 15.5]], "electronic_permittivity_tensor": [[7.85, 0, 0], [0, 7.85, 0], [0, 0, 7.85]], "born_charges_e": [{"site": "Ca1", "mean": 2.4, "tensor": [[2.4, -0.25, -0.25], [-0.25, 2.4, -0.25], [-0.25, -0.25, 2.4]]}, {"site": "Ca2", "mean": 1.59, "tensor": [[1.59, 0.26, 0.26], [0.26, 1.59, 0.26], [0.26, 0.26, 1.59]]}, {"site": "N", "mean": -3.26, "tensor": [[-3.26, 0.08, 0.08], [0.08, -3.26, 0.08], [0.08, 0.08, -3.26]]}, {"site": "Se", "mean": -2.96}], "infrared_active_frequencies_cm-1": [93, 178, 252, 297, 318, 411], "permittivity_that_each_adds": [1.78, 0.0, 0.08, 0.02, 5.0, 0.76], "other_optical_frequencies_cm-1": [129, 140, 162, 223, 269, 287, 332, 363, 482], "highest_polar_longitudinal_frequency_cm-1": 458}, "structure": {"cell": {"a": 10.618}, "sites": [["Ca", "16e", 0.1467, 0.1467, 0.1467], ["Ca", "16e", 0.6078, 0.6078, 0.6078], ["N", "16e", 0.3759, 0.3759, 0.3759], ["Se", "4a", 0, 0, 0]], "relaxed_in": "r²SCAN", "starting_structure": "a calculated one from the Alexandria database"}, "ground_state": {"method": "r²SCAN", "program": "dft", "energy_above_hull_meV_per_atom": 82, "magnetic_order": "none"}, "notes_on_the_results": {"notes": ["The k-mesh may be coarse for the vibrations. It wasn't refined further, since a small error in their forces would change the static permittivity by under 4%.", "The least direct gap is only 0.98 eV in r²SCAN, whose gaps are usually too narrow, so the electronic permittivity and the figures that grow with it may be too large. In our tests r²SCAN's ε∞ was 7% above measurement in GaAs, but 29% in Cu₂O, whose band edge has d states.", "Of the 7.65 that the ions add to the mean permittivity, 5.00 comes from the vibration at 318 cm⁻¹ (kinetic energy 85% N and 15% Ca), 1.78 from that at 93 cm⁻¹ (61% Se and 36% Ca) and 0.76 from that at 411 cm⁻¹ (93% N). The polar vibrations' mean frequency, weighted by what each adds and taken over inverse squares, is 172 cm⁻¹.", "The lowest optical vibration's kinetic energy is 61% Se and 36% Ca, and the highest one's 100% N.", "The remaining notes are on the crystal's structure and ground state.", "At its size, the gap in r²SCAN is typically 20 to 40% too narrow, by our tests, and can be under half the real one."]}, "run_times": {"this_property": ["r²SCAN DFPT Γ-point phonons, permittivity and Born charges with their ground state (13 atoms, 4×4×4 k-mesh, further k-points of its own for the field's response): 37 s on 16 vCPUs (Intel Xeon)."]}}